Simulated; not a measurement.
{"formula": "TiRu6Si5", "space_group": "Cmmm", "property": "Mössbauer parameters", "of": {"nucleus": "99Ru"}, "method": {"name": "r²SCAN", "program": "dft", "known_error": "In our tests its isomer shifts missed 11 measured ones by 0.06 mm/s on average, of a range of 1.9."}, "notes": ["The parameters are for atoms at rest. Velocities are for the γ ray of 89.4 keV. The coupling is eQVzz, for the excited level's tabulated quadrupole moment Q of +231 mb (Stone, IAEA, INDC(NDS)-0833, 2021). A site's number counts its element's sites in the structure's order.", "The isomer shift is against Ru metal, from the density at the nucleus by a straight line that is fitted to the measured shifts of 11 sites. Four of those are complex ions, which we calculated in salts of our own choice. We haven't compared this nucleus's calculated couplings with measured ones.", "Where the asymmetry is near 1, the signs and Vzz's axis say little."], "structure": {"cell": {"a": 4.144, "b": 12.467, "c": 5.866}, "sites": [["Ti", "2a", 0, 0, 0], ["Ru", "4l", 0, 0.5, 0.2585], ["Ru", "8n", 0, 0.1696, 0.2535], ["Si", "2d", 0, 0, 0.5], ["Si", "4i", 0, 0.3359, 0], ["Si", "4j", 0, 0.3331, 0.5]], "relaxed_in": "r²SCAN", "starting_structure": "a calculated one from the Alexandria database"}, "values": {"sites": {"Ru1": {"isomer_shift_mm_per_s": -0.37, "quadrupole_coupling_mm_per_s": -0.07, "Vzz_1e21_V_per_m2": -0.92, "asymmetry": 0.94, "Vzz_axis": "along c"}, "Ru2": {"isomer_shift_mm_per_s": -0.43, "quadrupole_coupling_mm_per_s": 0.09, "Vzz_1e21_V_per_m2": 1.17, "asymmetry": 0.01, "Vzz_axis": "along its bonds to Si and Ti"}}, "mean_isomer_shift_mm_per_s": -0.41}, "ground_state": {"method": "r²SCAN", "program": "dft", "energy_above_hull_meV_per_atom": 19, "magnetic_order": "none"}, "notes_on_the_results": {"notes": ["By Löwdin's projections, Ru1's d orbitals hold 7.55 electrons, and dxy + dx²−y² − (dxz + dyz)/2 − dz² is −0.01, with z along the axis of Vzz; Ru2's d orbitals hold 7.56 electrons, and dxy + dx²−y² − (dxz + dyz)/2 − dz² is +0.04, with z along the axis of Vzz. These counts move charge from anions to cations, so they compare only between sites with like neighbours, and to about 0.03 electron. A positive imbalance makes Vzz more positive, but uneven p orbitals, which aren't counted, often outweigh it."]}, "run_times": {"this_property": ["r²SCAN single point with electric field gradients (12 atoms, 1,200 k-points): 14 s on 16 vCPUs (AMD EPYC).", "r²SCAN single point with electric field gradients (12 atoms, 560 k-points): 23 s on 4 vCPUs (AMD EPYC).", "r²SCAN single point (12 atoms, 560 k-points): 30 s on 4 vCPUs (AMD EPYC).", "Together these used 7.3 vCPU-minutes."]}}